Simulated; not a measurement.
{"material": "amorphous Ta₂Zr₂O₉ on Ge", "family": "amorphous insulators on silicon, germanium and other cubic channels", "design": {"channel": "Ge", "host": "Ta", "guest": "Zr", "share": 0.5, "nitrogen": 0}, "what": "one periodic stack of amorphous Ta₂Zr₂O₉ and Ge(001), with two interfaces", "formula": "Ta18Zr18Ge88O97", "method": "A stack is periodic, with two abrupt interfaces on Ge(001), and has no native oxide, interlayer, hydrogen or fixed charge. The insulator has just enough extra anions to take the electrons of the faces' cut bonds. The insulator was melted and quenched between the faces by the learned potential PET-MAD, with every mass set to 25 u, under restraints that keep the channel whole, its back bonds free of anions, the anions apart and the film unpolarised. Then r²SCAN relaxed it for up to about eight steps at one k-point, with the channel's inner planes held, and lined up the two sides by the potentials at their atoms. The insulator's edges are medians over 6 cells of the glass alone, which PET-MAD quenched and r²SCAN relaxed. They are from PBE0 with 1/ε∞ of exact exchange, in one snapshot of PET-MAD's zero-point and 300 K vibrations. The channel's edges are HSE06's at r²SCAN's lattice, with the valence edge raised as spin–orbit coupling raises r²SCAN's. The code is our DFT code, but for the channel's lattice and spin–orbit shift and the glass's ε∞, which are VASP's.", "check_against_measurements": {"summary": "This method failed its check, against internal photoemission from one group on 12 channels and photoemission from seven groups on silicon. Between channels, a change in the insulator's conduction edge over the channel's valence edge was 0.68 eV off (root mean square), where 0.5 was allowed and predicting no change gives 0.70. A change of insulator was 0.69 eV off for electrons, against 0.64, and 0.87 for holes, against 0.92. Without silica, both were about twice as far off as predicting no change. Against internal photoemission, the conduction edges of insulators other than silica lay 0.5 eV too low on silicon, on average, and 0.5 eV too high on germanium. Barriers for holes were 0.7 eV too high on average, and Al₂O₃'s and HfO₂'s on silicon 0.9 to 2.3 eV too high. Nine of the alloy channels weren't compared, SiGe among them. The channel's gap, which the barrier for electrons subtracts, is unchecked, as are the density, the permittivity and the bonds.", "properties": {}}, "caveats": ["The potential feels no long-range field, and it sets where the ions near the interface end up, and so the interface's dipole. Melting eight pairs again in r²SCAN moved their mean barriers by up to 0.7 eV, and the standard errors leave that out.", "A stack has a gap if r²SCAN gives it over 0.3 eV at its one k-point. The others are averaged in, and the mean is unsound if they are the majority.", "By our own rule, a cell is partly crystallised if its cations' strongest Bragg peak is over half a perfect crystal's. Glassy ones have 0.15 to 0.4 of it, and some lie between.", "The hybrid's gaps of these glasses can miss those of real films by about 2 eV either way. Silica's is 9.9 eV against a measured 8.9 (Afanas'ev and Stesmans, 2000)."], "this_stack": {"electron_barrier_ev": 2.146, "hole_barrier_ev": 2.789, "r2scan_gap_at_one_k_point_ev": 0.766}, "mean_of_all_stacks": {"electron_barrier_ev": 1.91, "hole_barrier_ev": 3.024, "percent_with_a_gap": 100.0}, "partly_crystallised": false, "strongest_bragg_peak_of_the_cations": 0.36, "mean_atom_of_the_channel_faces": {"bonds_to_insulator_anions": 2.0, "bonds_to_insulator_cations": 0.0, "bonds_along_the_face": 0.0, "share_with_under_four_bonds": 0.0}, "largest_force_left_ev_angstrom": 0.043, "quench_ps": 13.8, "structure_from_learned_potential": {"lattice_angstrom": [[11.361, 0.0, 0.0], [0.0, 11.361, 0.0], [0.0, 0.0, 31.615]], "sites_fractional": [["Ge", 0.9911, 0.9739, 0.452], ["Ge", 0.2777, 0.263, 0.4534], ["Ge", 0.0193, 0.5153, 0.4541], ["Ge", 0.2254, 0.7252, 0.4514], ["Ge", 0.5262, 0.0207, 0.4543], ["Ge", 0.7258, 0.236, 0.4531], ["Ge", 0.4781, 0.4771, 0.4528], ["Ge", 0.7785, 0.7798, 0.4449], ["Ge", 0.1293, 0.3723, 0.4093], ["Ge", 0.3825, 0.1232, 0.4072], ["Ge", 0.1264, 0.8691, 0.4046], ["Ge", 0.3739, 0.6219, 0.4076], ["Ge", 0.6203, 0.3738, 0.4061], ["Ge", 0.8781, 0.1273, 0.4105], ["Ge", 0.6287, 0.8849, 0.4047], ["Ge", 0.8804, 0.6227, 0.406], ["Ge", 0.0015, 0.2508, 0.3631], ["Ge", 0.2524, 0.0006, 0.3619], ["Ge", 0.0001, 0.748, 0.3593], ["Ge", 0.2495, 0.499, 0.3613], ["Ge", 0.4996, 0.2492, 0.3599], ["Ge", 0.755, 0.0066, 0.3605], ["Ge", 0.5004, 0.7512, 0.3624], ["Ge", 0.7494, 0.4997, 0.3619], ["Ge", 0.125, 0.125, 0.3144], ["Ge", 0.375, 0.375, 0.3144], ["Ge", 0.125, 0.625, 0.3144], ["Ge", 0.375, 0.875, 0.3144], ["Ge", 0.625, 0.125, 0.3144], ["Ge", 0.875, 0.375, 0.3144], ["Ge", 0.625, 0.625, 0.3144], ["Ge", 0.875, 0.875, 0.3144], ["Ge", 0.0, 0.0, 0.2695], ["Ge", 0.25, 0.25, 0.2695], ["Ge", 0.0, 0.5, 0.2695], ["Ge", 0.25, 0.75, 0.2695], ["Ge", 0.5, 0.0, 0.2695], ["Ge", 0.75, 0.25, 0.2695], ["Ge", 0.5, 0.5, 0.2695], ["Ge", 0.75, 0.75, 0.2695], ["Ge", 0.125, 0.375, 0.2246], ["Ge", 0.375, 0.125, 0.2246], ["Ge", 0.125, 0.875, 0.2246], ["Ge", 0.375, 0.625, 0.2246], ["Ge", 0.625, 0.375, 0.2246], ["Ge", 0.875, 0.125, 0.2246], ["Ge", 0.625, 0.875, 0.2246], ["Ge", 0.875, 0.625, 0.2246], ["Ge", 0.0, 0.25, 0.1797], ["Ge", 0.25, 0.0, 0.1797], ["Ge", 0.0, 0.75, 0.1797], ["Ge", 0.25, 0.5, 0.1797], ["Ge", 0.5, 0.25, 0.1797], ["Ge", 0.75, 0.0, 0.1797], ["Ge", 0.5, 0.75, 0.1797], ["Ge", 0.75, 0.5, 0.1797], ["Ge", 0.125, 0.125, 0.1348], ["Ge", 0.375, 0.375, 0.1348], ["Ge", 0.125, 0.625, 0.1348], ["Ge", 0.375, 0.875, 0.1348], ["Ge", 0.625, 0.125, 0.1348], ["Ge", 0.875, 0.375, 0.1348], ["Ge", 0.625, 0.625, 0.1348], ["Ge", 0.875, 0.875, 0.1348], ["Ge", 0.9986, 0.0039, 0.0882], ["Ge", 0.2589, 0.2437, 0.0902], ["Ge", 0.9974, 0.5036, 0.0899], ["Ge", 0.2467, 0.7534, 0.0866], ["Ge", 0.4985, 0.9982, 0.089], ["Ge", 0.7568, 0.2497, 0.0896], ["Ge", 0.4989, 0.4976, 0.0886], ["Ge", 0.7469, 0.7548, 0.0932], ["Ge", 0.1312, 0.3739, 0.0517], ["Ge", 0.3832, 0.1223, 0.0412], ["Ge", 0.1138, 0.8784, 0.0404], ["Ge", 0.3768, 0.6265, 0.0437], ["Ge", 0.6306, 0.3697, 0.0454], ["Ge", 0.8865, 0.1388, 0.0414], ["Ge", 0.6265, 0.8721, 0.0469], ["Ge", 0.8755, 0.645, 0.0487], ["Ge", 0.0372, 0.2567, 0.9972], ["Ge", 0.2306, 0.0186, 0.998], ["Ge", 0.9504, 0.7926, 0.995], ["Ge", 0.2432, 0.4974, 0.0052], ["Ge", 0.548, 0.2141, 0.9987], ["Ge", 0.7505, 0.0049, 0.0062], ["Ge", 0.5214, 0.7324, 0.9999], ["Ge", 0.7348, 0.5303, 0.0092], ["O", 0.7771, 0.8625, 0.8828], ["O", 0.7031, 0.5107, 0.7331], ["O", 0.8828, 0.8739, 0.4704], ["O", 0.5984, 0.1543, 0.8252], ["O", 0.3951, 0.6376, 0.6652], ["O", 0.3844, 0.4669, 0.894], ["O", 0.2415, 0.2297, 0.7514], ["O", 0.8389, 0.2134, 0.8166], ["O", 0.0319, 0.0142, 0.9173], ["O", 0.6291, 0.9188, 0.8019], ["O", 0.2061, 0.2799, 0.9107], ["O", 0.4679, 0.9574, 0.4996], ["Zr", 0.2371, 0.9711, 0.6293], ["O", 0.5682, 0.7805, 0.6909], ["O", 0.631, 0.0348, 0.7117], ["O", 0.2754, 0.3352, 0.8326], ["O", 0.1961, 0.0889, 0.6785], ["Zr", 0.0542, 0.4535, 0.6392], ["O", 0.0654, 0.6373, 0.8073], ["O", 0.2538, 0.335, 0.6842], ["Ta", 0.5537, 0.931, 0.6717], ["O", 0.7021, 0.684, 0.8157], ["O", 0.6635, 0.4237, 0.8819], ["Zr", 0.2307, 0.9806, 0.8057], ["O", 0.3878, 0.9999, 0.7787], ["O", 0.183, 0.5438, 0.6093], ["O", 0.9407, 0.4963, 0.5897], ["Ta", 0.3829, 0.3306, 0.7262], ["Zr", 0.3724, 0.8619, 0.5407], ["Zr", 0.1911, 0.1029, 0.904], ["O", 0.7916, 0.2684, 0.7192], ["Zr", 0.5488, 0.0609, 0.7737], ["Zr", 0.9497, 0.5146, 0.8294], ["O", 0.7101, 0.2067, 0.8919], ["O", 0.869, 0.5654, 0.8851], ["Ta", 0.1749, 0.6809, 0.8572], ["O", 0.7722, 0.3146, 0.4987], ["O", 0.4818, 0.2077, 0.7392], ["O", 0.4584, 0.8121, 0.9596], ["O", 0.0708, 0.9983, 0.5004], ["O", 0.0111, 0.3684, 0.701], ["Zr", 0.2396, 0.6764, 0.6409], ["O", 0.5066, 0.5718, 0.8267], ["O", 0.2926, 0.5796, 0.8306], ["O", 0.5344, 0.5357, 0.4992], ["O", 0.9338, 0.5129, 0.7604], ["O", 0.8473, 0.9077, 0.9767], ["Ta", 0.5376, 0.5956, 0.6904], ["O", 0.8836, 0.9986, 0.5821], ["O", 0.1446, 0.8377, 0.6623], ["Ta", 0.4215, 0.4208, 0.8354], ["O", 0.9637, 0.4632, 0.5026], ["O", 0.9261, 0.9963, 0.8423], ["Zr", 0.9825, 0.8208, 0.6862], ["Ta", 0.952, 0.0868, 0.7918], ["O", 0.8411, 0.0387, 0.7539], ["O", 0.1107, 0.59, 0.684], ["O", 0.2731, 0.7869, 0.4989], ["O", 0.0477, 0.7983, 0.8677], ["O", 0.5245, 0.6324, 0.7522], ["O", 0.0995, 0.0483, 0.5994], ["Zr", 0.7962, 0.8849, 0.6117], ["O", 0.6503, 0.5827, 0.6476], ["Ta", 0.8566, 0.4252, 0.7185], ["O", 0.2908, 0.0177, 0.5652], ["Ta", 0.7075, 0.2892, 0.8397], ["O", 0.0326, 0.2076, 0.5498], ["O", 0.2835, 0.9838, 0.8678], ["O", 0.4593, 0.7967, 0.8437], ["O", 0.6272, 0.9357, 0.6203], ["O", 0.1212, 0.623, 0.4718], ["O", 0.6246, 0.6187, 0.98], ["Ta", 0.809, 0.1102, 0.6952], ["O", 0.1311, 0.5698, 0.9772], ["O", 0.0762, 0.2791, 0.6341], ["O", 0.7723, 0.1359, 0.6401], ["Ta", 0.3615, 0.3221, 0.923], ["O", 0.9969, 0.7315, 0.7364], ["Ta", 0.1271, 0.2253, 0.6986], ["Zr", 0.551, 0.1347, 0.8953], ["O", 0.0032, 0.3587, 0.9577], ["O", 0.2577, 0.6666, 0.7485], ["O", 0.2863, 0.8087, 0.6002], ["O", 0.7815, 0.4487, 0.8139], ["O", 0.3998, 0.968, 0.6611], ["O", 0.7308, 0.5097, 0.5586], ["O", 0.6125, 0.7009, 0.8948], ["Zr", 0.7058, 0.5634, 0.9104], ["O", 0.8158, 0.5081, 0.9619], ["O", 0.0764, 0.9815, 0.7739], ["O", 0.4859, 0.4368, 0.6956], ["O", 0.8715, 0.5055, 0.6672], ["O", 0.2426, 0.8018, 0.8152], ["O", 0.4952, 0.7481, 0.5562], ["Zr", 0.3893, 0.6908, 0.796], ["O", 0.2363, 0.1907, 0.5009], ["O", 0.5502, 0.9571, 0.8888], ["O", 0.5254, 0.2783, 0.949], ["O", 0.5803, 0.3792, 0.8058], ["Ta", 0.9406, 0.9015, 0.8895], ["O", 0.0302, 0.2126, 0.7595], ["Zr", 0.3866, 0.8656, 0.9044], ["O", 0.9696, 0.1332, 0.6808], ["Ta", 0.6358, 0.8222, 0.8513], ["O", 0.6281, 0.1281, 0.4742], ["O", 0.3308, 0.3934, 0.9774], ["O", 0.4671, 0.2817, 0.8693], ["Ta", 0.1101, 0.5994, 0.7466], ["O", 0.1419, 0.1445, 0.9784], ["O", 0.9019, 0.7387, 0.638], ["Ta", 0.1461, 0.0973, 0.5388], ["Zr", 0.9963, 0.5327, 0.9378], ["O", 0.7058, 0.7241, 0.4888], ["O", 0.8436, 0.9327, 0.6758], ["O", 0.0219, 0.3604, 0.8353], ["Ta", 0.6472, 0.5426, 0.7907], ["O", 0.3766, 0.371, 0.473], ["O", 0.3756, 0.1413, 0.9215], ["O", 0.383, 0.4293, 0.7725], ["O", 0.8438, 0.2873, 0.583], ["Ta", 0.1444, 0.2992, 0.8003], ["Zr", 0.9449, 0.1559, 0.6078], ["Zr", 0.803, 0.596, 0.6145], ["O", 0.1392, 0.1358, 0.8338], ["O", 0.9624, 0.7253, 0.9456], ["Ta", 0.8505, 0.4008, 0.542], ["O", 0.2606, 0.9616, 0.9475], ["O", 0.6423, 0.0947, 0.9776], ["Zr", 0.6224, 0.6518, 0.5344], ["O", 0.0905, 0.5523, 0.8837], ["O", 0.1469, 0.4432, 0.7672], ["O", 0.7422, 0.7357, 0.5798], ["O", 0.271, 0.7335, 0.9012]]}, "structure_after_r2scan": {"lattice_angstrom": [[11.361, 0.0, 0.0], [0.0, 11.361, 0.0], [0.0, 0.0, 31.615]], "sites_fractional": [["Ge", 0.9865, 0.9727, 0.4477], ["Ge", 0.2738, 0.2648, 0.4497], ["Ge", 0.0178, 0.5153, 0.4504], ["Ge", 0.2229, 0.7258, 0.4476], ["Ge", 0.5243, 0.0195, 0.4509], ["Ge", 0.7255, 0.234, 0.4507], ["Ge", 0.4768, 0.4764, 0.4492], ["Ge", 0.7743, 0.7783, 0.4415], ["Ge", 0.127, 0.3729, 0.4071], ["Ge", 0.3795, 0.1227, 0.4059], ["Ge", 0.1244, 0.8695, 0.4023], ["Ge", 0.3736, 0.6227, 0.406], ["Ge", 0.6207, 0.3725, 0.4049], ["Ge", 0.8771, 0.1282, 0.4088], ["Ge", 0.627, 0.8841, 0.4023], ["Ge", 0.8774, 0.6216, 0.4046], ["Ge", 0.0007, 0.2505, 0.3612], ["Ge", 0.2514, 0.0002, 0.3601], ["Ge", 0.9982, 0.7466, 0.358], ["Ge", 0.2493, 0.4992, 0.36], ["Ge", 0.4988, 0.2483, 0.3589], ["Ge", 0.7545, 0.0066, 0.3591], ["Ge", 0.4996, 0.7505, 0.3606], ["Ge", 0.7485, 0.4983, 0.3603], ["Ge", 0.125, 0.125, 0.3144], ["Ge", 0.375, 0.375, 0.3144], ["Ge", 0.125, 0.625, 0.3144], ["Ge", 0.375, 0.875, 0.3144], ["Ge", 0.625, 0.125, 0.3144], ["Ge", 0.875, 0.375, 0.3144], ["Ge", 0.625, 0.625, 0.3144], ["Ge", 0.875, 0.875, 0.3144], ["Ge", 0.0, 0.0, 0.2695], ["Ge", 0.25, 0.25, 0.2695], ["Ge", 0.0, 0.5, 0.2695], ["Ge", 0.25, 0.75, 0.2695], ["Ge", 0.5, 0.0, 0.2695], ["Ge", 0.75, 0.25, 0.2695], ["Ge", 0.5, 0.5, 0.2695], ["Ge", 0.75, 0.75, 0.2695], ["Ge", 0.125, 0.375, 0.2246], ["Ge", 0.375, 0.125, 0.2246], ["Ge", 0.125, 0.875, 0.2246], ["Ge", 0.375, 0.625, 0.2246], ["Ge", 0.625, 0.375, 0.2246], ["Ge", 0.875, 0.125, 0.2246], ["Ge", 0.625, 0.875, 0.2246], ["Ge", 0.875, 0.625, 0.2246], ["Ge", 0.0, 0.25, 0.1797], ["Ge", 0.25, 0.0, 0.1797], ["Ge", 0.0, 0.75, 0.1797], ["Ge", 0.25, 0.5, 0.1797], ["Ge", 0.5, 0.25, 0.1797], ["Ge", 0.75, 0.0, 0.1797], ["Ge", 0.5, 0.75, 0.1797], ["Ge", 0.75, 0.5, 0.1797], ["Ge", 0.125, 0.125, 0.1348], ["Ge", 0.375, 0.375, 0.1348], ["Ge", 0.125, 0.625, 0.1348], ["Ge", 0.375, 0.875, 0.1348], ["Ge", 0.625, 0.125, 0.1348], ["Ge", 0.875, 0.375, 0.1348], ["Ge", 0.625, 0.625, 0.1348], ["Ge", 0.875, 0.875, 0.1348], ["Ge", 0.9986, 0.0025, 0.0882], ["Ge", 0.2587, 0.2434, 0.0897], ["Ge", 0.9981, 0.5018, 0.09], ["Ge", 0.2465, 0.7515, 0.0865], ["Ge", 0.4975, 0.9975, 0.0885], ["Ge", 0.7554, 0.2504, 0.0892], ["Ge", 0.4973, 0.4973, 0.0882], ["Ge", 0.7456, 0.7543, 0.0929], ["Ge", 0.1286, 0.3707, 0.0503], ["Ge", 0.3817, 0.1206, 0.0391], ["Ge", 0.1103, 0.8738, 0.0395], ["Ge", 0.3731, 0.6231, 0.0417], ["Ge", 0.6273, 0.3681, 0.0438], ["Ge", 0.8835, 0.1351, 0.0411], ["Ge", 0.6227, 0.8687, 0.0453], ["Ge", 0.8711, 0.6395, 0.0482], ["Ge", 0.0316, 0.252, 0.9966], ["Ge", 0.225, 0.0163, 0.9978], ["Ge", 0.9442, 0.7843, 0.9949], ["Ge", 0.2414, 0.4905, 0.0031], ["Ge", 0.5485, 0.2099, 0.9964], ["Ge", 0.7497, 0.9998, 0.0053], ["Ge", 0.5169, 0.7301, 0.9975], ["Ge", 0.7302, 0.528, 0.0075], ["O", 0.7645, 0.8727, 0.8786], ["O", 0.6937, 0.5158, 0.7282], ["O", 0.8794, 0.8726, 0.466], ["O", 0.5926, 0.1514, 0.8204], ["O", 0.3904, 0.6383, 0.6612], ["O", 0.3792, 0.4588, 0.891], ["O", 0.2337, 0.232, 0.746], ["O", 0.8329, 0.2099, 0.811], ["O", 0.0169, 0.0218, 0.9115], ["O", 0.6171, 0.9149, 0.7977], ["O", 0.2038, 0.2745, 0.9068], ["O", 0.4647, 0.957, 0.496], ["Zr", 0.2277, 0.9729, 0.6247], ["O", 0.5638, 0.7784, 0.6877], ["O", 0.6216, 0.0338, 0.7075], ["O", 0.2709, 0.3298, 0.827], ["O", 0.1855, 0.0931, 0.6727], ["Zr", 0.0499, 0.4564, 0.6353], ["O", 0.0568, 0.6354, 0.8044], ["O", 0.246, 0.3409, 0.68], ["Ta", 0.5438, 0.928, 0.6682], ["O", 0.6921, 0.6838, 0.8103], ["O", 0.654, 0.4188, 0.8764], ["Zr", 0.22, 0.9767, 0.8017], ["O", 0.3781, 0.9967, 0.7757], ["O", 0.1787, 0.5471, 0.6059], ["O", 0.9381, 0.5006, 0.5857], ["Ta", 0.3755, 0.3321, 0.7225], ["Zr", 0.366, 0.8643, 0.5372], ["Zr", 0.1827, 0.0989, 0.9046], ["O", 0.7788, 0.2724, 0.712], ["Zr", 0.5392, 0.0589, 0.7697], ["Zr", 0.938, 0.5144, 0.826], ["O", 0.7066, 0.201, 0.8869], ["O", 0.8586, 0.5548, 0.883], ["Ta", 0.1629, 0.6785, 0.8553], ["O", 0.7724, 0.3088, 0.497], ["O", 0.4718, 0.2064, 0.7353], ["O", 0.4546, 0.8048, 0.9552], ["O", 0.066, 0.0017, 0.4957], ["O", 0.0007, 0.3705, 0.6954], ["Zr", 0.2342, 0.6794, 0.6377], ["O", 0.4973, 0.567, 0.8232], ["O", 0.2814, 0.5778, 0.8286], ["O", 0.5331, 0.5346, 0.4955], ["O", 0.9261, 0.5144, 0.756], ["O", 0.8456, 0.9009, 0.9752], ["Ta", 0.5323, 0.5945, 0.6867], ["O", 0.8763, 0.0, 0.5766], ["O", 0.1348, 0.8403, 0.6574], ["Ta", 0.4161, 0.4144, 0.8323], ["O", 0.9609, 0.4616, 0.4985], ["O", 0.9229, 0.9875, 0.8336], ["Zr", 0.9743, 0.8197, 0.6827], ["Ta", 0.9507, 0.0879, 0.7854], ["O", 0.8385, 0.0409, 0.7471], ["O", 0.1038, 0.5945, 0.6803], ["O", 0.2667, 0.7918, 0.4949], ["O", 0.0319, 0.7924, 0.8681], ["O", 0.5123, 0.6297, 0.7487], ["O", 0.0904, 0.0534, 0.5945], ["Zr", 0.7873, 0.8902, 0.6077], ["O", 0.6426, 0.583, 0.6425], ["Ta", 0.8474, 0.4292, 0.7138], ["O", 0.2812, 0.02, 0.5608], ["Ta", 0.7012, 0.285, 0.8348], ["O", 0.0178, 0.2111, 0.5442], ["O", 0.2662, 0.9844, 0.8651], ["O", 0.4506, 0.7912, 0.8419], ["O", 0.615, 0.9322, 0.6165], ["O", 0.1193, 0.6231, 0.4674], ["O", 0.6201, 0.6159, 0.9777], ["Ta", 0.7986, 0.1129, 0.6904], ["O", 0.1333, 0.5562, 0.9717], ["O", 0.0728, 0.2828, 0.6287], ["O", 0.7605, 0.1246, 0.6344], ["Ta", 0.3584, 0.3157, 0.9212], ["O", 0.9892, 0.7327, 0.7334], ["Ta", 0.1189, 0.2299, 0.6931], ["Zr", 0.5473, 0.1317, 0.8927], ["O", 0.9961, 0.3488, 0.9558], ["O", 0.2497, 0.6677, 0.7452], ["O", 0.2783, 0.8105, 0.596], ["O", 0.7729, 0.4451, 0.8082], ["O", 0.389, 0.9632, 0.6576], ["O", 0.7311, 0.5118, 0.5532], ["O", 0.6169, 0.6955, 0.8902], ["Zr", 0.6969, 0.5531, 0.9087], ["O", 0.8066, 0.496, 0.9601], ["O", 0.0726, 0.9812, 0.7658], ["O", 0.4788, 0.4357, 0.6909], ["O", 0.8648, 0.5119, 0.6633], ["O", 0.2306, 0.7998, 0.8127], ["O", 0.4864, 0.7472, 0.5513], ["Zr", 0.3772, 0.686, 0.7932], ["O", 0.2272, 0.1966, 0.4973], ["O", 0.5377, 0.9545, 0.885], ["O", 0.5244, 0.2712, 0.9459], ["O", 0.5723, 0.3745, 0.8016], ["Ta", 0.9278, 0.9077, 0.8835], ["O", 0.0227, 0.2152, 0.7524], ["Zr", 0.3746, 0.8675, 0.9031], ["O", 0.9573, 0.1409, 0.674], ["Ta", 0.6237, 0.8204, 0.8477], ["O", 0.6274, 0.1255, 0.4701], ["O", 0.3295, 0.3849, 0.9755], ["O", 0.4592, 0.273, 0.8659], ["Ta", 0.1014, 0.6005, 0.7432], ["O", 0.1362, 0.1398, 0.9764], ["O", 0.8942, 0.7419, 0.6331], ["Ta", 0.136, 0.1025, 0.5347], ["Zr", 0.989, 0.5246, 0.9365], ["O", 0.6962, 0.7283, 0.4851], ["O", 0.8386, 0.9335, 0.6711], ["O", 0.0148, 0.3629, 0.8289], ["Ta", 0.6371, 0.5422, 0.7868], ["O", 0.3734, 0.3719, 0.4684], ["O", 0.3715, 0.1341, 0.9197], ["O", 0.3777, 0.4303, 0.7688], ["O", 0.8365, 0.2942, 0.5834], ["Ta", 0.1377, 0.2977, 0.7952], ["Zr", 0.9344, 0.1566, 0.6038], ["Zr", 0.7972, 0.5992, 0.6102], ["O", 0.1215, 0.1366, 0.8248], ["O", 0.954, 0.7049, 0.948], ["Ta", 0.8503, 0.4, 0.5393], ["O", 0.2499, 0.9586, 0.9464], ["O", 0.643, 0.0908, 0.9756], ["Zr", 0.6167, 0.6531, 0.5309], ["O", 0.0795, 0.5503, 0.881], ["O", 0.1396, 0.4434, 0.7613], ["O", 0.7344, 0.7384, 0.5759], ["O", 0.2616, 0.7351, 0.8981]]}, "definitions": "The barrier for holes is the channel's valence edge less the insulator's, and that for electrons is the insulator's conduction edge less the channel's. By our own rule, the glass's valence edge passes over one filled level for every 20 anions, which in oxides usually puts it 0.2 to 0.7 eV under the highest, and with nitrogen can put it further. Its conduction edge passes over up to as many empty levels that are spread over fewer than ten atoms.", "run_times": ["r²SCAN and HSE06 on the channel's crystal in our DFT code (8 atoms): 44 s on 16 vCPUs (Intel Xeon).", "melt, quench and vibrations of the glass with PET-MAD, 6 runs (104 atoms): 978 to 2,252 s each on 4 vCPUs (AMD EPYC, Intel Xeon).", "r²SCAN relaxation of the glass in our DFT code, 6 runs (104 atoms): 138 to 628 s each on 16 vCPUs (AMD EPYC, Intel Xeon).", "levels of the glass in our DFT code, once with HSE06 and twice with dielectric-dependent PBE0, 6 runs (104 atoms): 210 to 450 s each on 16 vCPUs (AMD EPYC).", "melt and quench of the insulator on the channel with PET-MAD, 10 runs (221 atoms): 665 to 1,558 s each on 16 vCPUs (AMD EPYC, Intel Xeon).", "r²SCAN relaxation of the stack in our DFT code, 10 runs (221 atoms): 251 to 601 s each on 16 vCPUs (AMD EPYC, Intel Xeon)."]}